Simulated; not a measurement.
{"formula": "W2Fe3Si", "space_group": "P6_3/mmc", "property": "relaxed structure and formation energy", "method": {"name": "r²SCAN", "program": "dft", "known_error": "On magnetic metals in our tests, it missed measured formation enthalpies by 0.08 eV per atom and volumes by 2% on average. Its competing phases and elements may have used any of our builds. Put on one zero, their energies agreed within 0.13 meV per atom in nine of ten, but about one magnetic run in fifty ended in another state."}, "notes": ["A learned potential took the relaxation's first steps, and DFT finished it. No distortion of lower symmetry was looked for, except any that an order of spins or orbitals brings, so the crystal may be unstable against one.", "The values with spin–orbit coupling rest on a further run, with no atom moved and the spins started along c. All the others leave it out.", "The hull is built from a list of measured and predicted phases of these elements, in the same method. Most of those were relaxed by a learned potential and then loosely by DFT, which in a few left the potential's cell as it was.", "In our tests the cohesive energies of 22 transition metals missed by 0.4 eV per atom on average, and a compound carries its elements' errors in proportion.", "The states at the Fermi level are averaged over about 0.1 eV.", "The formation energy is relative to bcc W, ferromagnetic bcc Fe and diamond Si.", "Our list of phases has no other structure of this formula, so none was compared.", "r²SCAN puts the magnetic metals Cr, Fe and Co too low in energy beside many of their compounds, so one that has been made can seem unstable, most of all where that element is among its competing phases. In our tests, the formation energies of CoSb, Co₂P, Zr₂Co, HfCo₂, FeGe, FeSi and Cr₃Si lay about 0.1 to 0.2 eV per atom above measured ones, but those of Pt's alloys with Cr or Fe (CrPt₃, FePt, FePt₃ and Fe₃Pt) lay about as far below.", "r²SCAN can give a metal moments that are too large, or that the real one lacks, and can choose the wrong order."], "structure": {"cell": {"a": 4.73, "c": 7.829}, "sites": [["W", "4f", "1/3", "2/3", 0.0641], ["Fe", "6h", 0.8303, 0.6606, 0.25], ["Si", "2a", 0, 0, 0]], "relaxed_in": "r²SCAN", "before_relaxation": {"source": "a calculated one, made by putting other elements into a structure from the Materials Project or the Crystallography Open Database and relaxing it with the learned potential PET-OMat", "space_group": "P6_3/mmc", "cell": {"a": 4.749, "c": 7.607}, "sites": [["W", "4f", "1/3", "2/3", 0.0636], ["Fe", "6h", 0.829, 0.658, 0.25], ["Si", "2a", 0, 0, 0]]}}, "values": {"formation_energy_eV_per_atom": -0.153, "energy_above_hull_meV_per_atom": 0, "cohesive_energy_eV_per_atom": 5.92, "band_gap_eV": 0.0, "states_at_fermi_level_per_eV_per_atom": 0.51, "unenhanced_sommerfeld_coefficient_mJ_per_K2_per_mol_of_atoms": 1.2, "density_g_per_cm3": 12.33, "volume_Å3_per_atom": 12.64, "magnetic_order": "ferromagnetic", "kind_of_order_is_decided_in_this_method": true, "net_moment_μB_per_formula_unit": 7.35, "formation_energy_with_spin_orbit_eV_per_atom": -0.143, "band_gap_with_spin_orbit_eV": 0.0, "states_at_fermi_level_with_spin_orbit_per_eV_per_atom": 0.51, "dimensions_of_bonding": 3, "is_polar": false, "nearest_neighbours_Å": {"Fe–Fe": 2.32, "Fe–Si": 2.4, "W–Si": 2.78}, "neighbours": {"W": "3 Si at 2.78 Å, 9 Fe (6 at 2.78 and 3 at 2.80 Å) and 4 W at 2.91 Å", "Fe": "4 Fe (2 at 2.32 and 2 at 2.41 Å), 2 Si at 2.40 Å and 6 W (4 at 2.78 and 2 at 2.80 Å) [icosahedron]", "Si": "6 Fe at 2.40 Å and 6 W at 2.78 Å [icosahedron]"}, "shortest_distances_of_other_pairs_Å": {"Si–Si": 3.91}, "lowest_mixture_of_other_formulas": [{"formula": "Fe3Si", "space_group": "Pm-3n", "share_of_atoms": 0.667, "formation_energy_eV_per_atom": -0.217, "structure_is_from": "our own calculations"}, {"formula": "W", "share_of_atoms": 0.333}], "energy_above_that_mixture_meV_per_atom": -8}, "notes_on_the_results": {"notes": ["The Fe₃Si in the mixture lies 15 meV per atom below a measured form, which is in space group Fm-3m (COD 9015475).", "The relaxed crystal is itself among the listed phases, one from Alexandria."]}, "run_times": {"relaxation_and_ground_state": ["r²SCAN single point, 2 runs (12 atoms, spin-polarised): 7 s (75 k-points) and 42 s (968 k-points) on 4 vCPUs.", "r²SCAN single point (12 atoms, 847 k-points, spin-polarised): 15 s on 16 vCPUs (AMD EPYC).", "r²SCAN relaxation (12 atoms, 320 k-points, spin-polarised, 6 steps): 24 s on 4 vCPUs (AMD EPYC 9R45).", "r²SCAN single point, 4 runs (12 atoms, light settings): from 8 s (320 k-points) to 18 s (320 k-points, spin-polarised) on 4 vCPUs (AMD EPYC), summing to 57 s.", "r²SCAN single point, 9 runs (spin-polarised): from 8 s (12 atoms, 320 k-points, light settings) to 27 s (24 atoms, 484 k-points) on 16 vCPUs (AMD EPYC), summing to 2.7 min.", "r²SCAN relaxation, 3 runs (spin-polarised): from 17 s (12 atoms, 320 k-points, 5 steps) to 43 s (12 atoms, 320 k-points, 11 steps) on 16 vCPUs (AMD EPYC), summing to 82 s.", "r²SCAN single point with band energies (12 atoms, 968 k-points, bands at 138 k-points, spin-polarised): 51 s on 4 vCPUs (AMD EPYC 9R45).", "r²SCAN single point with density of states (12 atoms, 144 k-points, 1,152-point k-mesh for the density of states, spin-polarised): 17 s on 4 vCPUs (Intel Xeon 6975P-C).", "r²SCAN+SOC single point with density of states (12 atoms, 144 k-points, 1,152-point k-mesh for the density of states): 5.1 min on 4 vCPUs (Intel Xeon 6975P-C).", "Together these used 1.7 vCPU-hours."]}}